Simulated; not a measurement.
{"formula": "C22H28N2O6", "space_group": "P-1", "property": "refractive index and optical absorption", "method": {"name": "r²SCAN+rVV10 by independent particles, moved to HSE06's gap, without excitons, local fields, phonons or spin–orbit coupling", "program": "dft", "known_error": "In our tests on three crystals of molecules or rare-gas atoms the refractive index was 6 to 9% too high, partly because their relaxed cells are denser than the measured ones."}, "notes": ["Local fields, which are strong in a molecule or a molecular ion, would lower the index most along its bonds, and can halve the birefringence, though they hardly changed a carbonate's.", "The onsets rest on HSE06's gap, which is too narrow in such crystals, and leave out excitons, which lower a real edge and so take back much of that error, or reverse it. In our two tests, that gap lay 0.3 and 0.4 eV above the measured edge of absorption.", "Coordinates of k are in the reciprocal axes of the conventional cell.", "The remaining notes are on the crystal's structure and ground state.", "In a crystal of molecules, the gap in r²SCAN+rVV10 was typically 35 to 45% narrower than by G₀W₀ in our tests."], "caution": "Some of these results are doubtful; see the notes after them.", "values": {"refractive_index_at_long_wavelengths": 1.75, "electronic_permittivity": 3.06, "refractive_index_at_589_nm": 1.81, "refractive_index_at_589_nm_by_polarisation": {"at 47° from a": 1.71, "at 37° from b": 1.74, "at 15° from c": 1.95}, "birefringence_at_long_wavelengths": 0.192, "birefringence_at_589_nm": 0.239, "abbe_number": 16, "onset_of_direct_absorption_at_1_per_μm_eV": 3.19, "onset_above_band_gap_eV": 0.08, "onset_of_direct_absorption_at_10_per_μm_eV": 3.95, "direct_absorption_at_589_nm_per_μm": 0, "efficiency_of_an_ideal_solar_cell_0.5_μm_thick_by_direct_absorption_percent": 0.9}, "structure": {"cell": {"a": 5.406, "b": 8.91, "c": 10.797, "alpha": 97.07, "beta": 99.69, "gamma": 99.98}, "sites": [["C", "2i", 0.0188, 0.2535, 0.1837], ["C", "2i", 0.0116, 0.5629, 0.2546], ["C", "2i", 0.1234, 0.7047, 0.7272], ["C", "2i", 0.126, 0.5493, 0.6899], ["C", "2i", 0.1519, 0.5185, 0.1643], ["C", "2i", 0.1598, 0.3641, 0.1281], ["C", "2i", 0.27, 0.9697, 0.3444], ["C", "2i", 0.2755, 0.3613, 0.5627], ["C", "2i", 0.3199, 0.322, 0.0329], ["C", "2i", 0.3695, 0.9985, 0.4705], ["C", "2i", 0.4018, 0.9341, 0.2373], ["H", "2i", -0.0111, 0.316, 0.7187], ["H", "2i", -0.0205, 0.8678, 0.8412], ["H", "2i", 0.0398, 0.1324, 0.9345], ["H", "2i", 0.0692, 0.9736, 0.3153], ["H", "2i", 0.083, 0.293, 0.525], ["H", "2i", 0.2317, 0.7915, 0.6845], ["H", "2i", 0.2432, 1.0239, 0.5349], ["H", "2i", 0.2828, 0.083, 0.0302], ["H", "2i", 0.2557, 0.6072, 0.1212], ["H", "2i", 0.3199, 0.138, 0.8886], ["H", "2i", 0.305, 0.3945, 0.9586], ["H", "2i", 0.3663, 0.3131, 0.6427], ["H", "2i", 0.3884, 0.3607, 0.4883], ["H", "2i", 0.522, 0.3382, 0.0777], ["O", "2i", 0.275, 0.9294, 0.1252], ["O", "2i", 0.2651, 0.5191, 0.6004], ["O", "2i", 0.3743, 0.0908, 0.743], ["N", "2i", 0.2376, 0.1595, 0.9694]], "relaxed_in": "r²SCAN+rVV10", "starting_structure": "a measured one from the Crystallography Open Database"}, "ground_state": {"method": "r²SCAN+rVV10", "program": "dft", "energy_above_hull_meV_per_atom": 173, "magnetic_order": "none"}, "notes_on_the_results": {"notes": ["Every transition is moved up by 0.83 eV, which makes the least direct gap 3.18 eV, as in HSE06. The band gap in HSE06 is 3.10 eV, and without phonons nothing is absorbed between the two.", "The transition across r²SCAN+rVV10's least direct gap, at the zone-boundary point k = (0, 0.5, 0), is weak: its Kane energy 2|p|²/m is 0.03 eV, as a mean over polarisations. The first transition at that point whose mean Kane energy is 1 eV or more lies 1.74 eV higher.", "Some polarisation reaches 1 per μm at 3.18 eV, but from 3.43 to 3.88 eV none does, and only at 4.69 eV do they all. The first polarisation lies at 47° from b and the last at 44° from a, 63° apart. In between, the strongest absorption falls back to 0.00 per μm, at 3.58 eV.", "Up to 10 eV, the mean ε₂, smoothed by 0.1 eV, has 6 peaks, of which the lowest in energy and the most prominent are 4.5 at 4.1 eV, 1.8 at 5.0 eV, 4.1 at 5.6 eV and 2.3 at 6.7 eV.", "Sunlight (AM1.5G) offers 1.3 mA/cm² above the band gap of 3.10 eV, of which a film 500 nm thick on a mirror, with no reflection at its front, absorbs 0.3 by direct transitions. With only the radiative loss of a perfect absorber with that gap, a film's efficiency would be 0.9%.", "A weaker band lies below the main absorption, and the onset at 1 per μm may be either's.", "The remaining notes are on the crystal's structure and ground state.", "Its volume ends 10% smaller than in the measured structure from which it began. The calculation leaves out thermal and zero-point expansion."]}, "run_times": {"this_property": ["HSE06 single point with band energies (58 atoms, 20 k-points, bands at 6 k-points): 27 s on 32 vCPUs (Intel Xeon).", "r²SCAN+rVV10 single point with independent-particle optics (58 atoms, 40 k-points, 210 bands, k·p interpolation between the k-points): 37 s on 16 vCPUs (Intel Xeon).", "r²SCAN+rVV10 single point with independent-particle optics (58 atoms, 40 k-points, 1 k-point for the optics, 73 empty bands): 26 s on 16 vCPUs (AMD EPYC).", "Together these used 31 vCPU-minutes."]}}